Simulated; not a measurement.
{"compound": "Ga(C8H19N2)Cl2", "formula": "C8H19Cl2GaN2", "g_per_mol": 283.9, "ligands_with_charges_guessed_from_their_bond_lengths": {"C8H19N2": "CN(C)CC[N-]C(C)(C)C, bound by 2 N in the start", "Cl": "[Cl-], bound by 1 Cl in the start"}, "crystal": "This packing is hypothetical. The start is the measured structure of Al(C8H19N2)Cl2 (at 100 K, Blakeney et al., 2018, doi:10.1039/c8dt02508h; COD 7047036), with its Al replaced by Ga. A real crystal of the compound, if there is one, may pack or join in another way, which would probably make it less volatile. As it's used here, it's in P2_1 and is made of molecules, with 2 C8H19Cl2GaN2 in a primitive cell.", "method": "Plane-wave PAW DFT in VASP 6.6.1, at 520 eV, without spin–orbit coupling. rev-vdW-DF2 relaxed the crystal, with its cell and in its starting symmetry unless a mode at Γ proved clearly unstable, and the free molecule. r²SCAN-D4, r²SCAN+rVV10 and, in all but the dearest crystals, PBE0-D4 are single points on those structures. The compound is taken to stay this crystal and to evaporate whole: melting, other crystal forms, the loss of a ligand and decomposition weren't calculated, so a value doesn't show that it can be sublimed. Each molecule is in a cube that keeps it over 9 Å from its images, with a dipole correction. The crystal's k-mesh is 2×2×2 for its energies, in a primitive cell of 7.1×9.2×10.0 Å. PBE0's exact exchange is cut off at 7 Å in both phases. No larger or smaller molecule was tried in the vapour. Its vibrations weren't calculated, so it has no vapour pressure, and the crystal's stability is untested.", "known_errors": ["In a check against measurements, rev-vdW-DF2 met our marks for enthalpies and temperatures, but missed our mark for changes between like compounds. They're mostly halides, carbonyls, cyclopentadienyls and β-diketonates, with no amide or alkoxide. Some vibrations, single points and gases' shapes were redone after its first scores.", "On 69 measured crystals the enthalpy's mean error was 13% in rev-vdW-DF2, 13% in r²SCAN-D4, 19% in r²SCAN+rVV10 and 11% in PBE0-D4, with biases of +8%, +3%, +17% and +3%. Part of that is the measurements', as two of one compound differ by 13% on average, in the 39 that have several. In rev-vdW-DF2 the change between 92 like pairs was off by 14 kJ/mol (81% of its mean size), with the right sign in 40 of the 53 changes of 10 kJ/mol or more.", "On 29, the kelvins at which a measured pressure is reached were off by 8%, 12%, 8% and 12%, in that order of methods, and the pressures by a mean 1.0, 1.6, 1.0 and 1.7 powers of ten. For the 16 metal-organics, hypothetical packings included, log10 of the calculated pressure over the measured one averaged +1.2, +1.9, +0.1 and +2.4, and 9 M(acac)3's entropies of sublimation were 12 to 20% too high, which r²SCAN+rVV10's high enthalpies offset.", "Hypothetical packings were off by 24% in 25 enthalpies and 15% in 6 temperatures, in rev-vdW-DF2. The worst temperature, ZrBr4's, was off by -44%.", "A second DFT program, our DFT code, repeated 44 early crystals' static energies on the same structures. It differed by a mean 1.5% in r²SCAN+rVV10, but was always lower in rev-vdW-DF2: by 4 to 7% for compounds with carbon, and by up to 18% for halides.", "In small crystals, 680 eV (six tested) or finer grids (five) moved the static energies by 0.6% at most. Another 3 Å on the least vacuum and the mesh's least repeat (eleven) moved them by up to 0.3%, or 2% in SbI3. A larger cell for the vibrations moved six crystals' entropies by up to 1.6%, and their lowest optical modes by up to 7%, but in 39 whose first cell had forces of over 0.04 eV/Å it moved the entropy by up to 6%, and in 17 of those a low mode by 10 to 58%. ", "For a random 30 early molecules of over 35 atoms, a longer search of the gas's shapes, from another seed, gained at most 0.6 kJ/mol (0.3% of the static energy). "], "spin": {"net_unpaired_electrons": "0", "about": "No other spin of the crystal's own molecule was calculated."}, "sublimation": [{"change": "Ga(C8H19N2)Cl2, crystal → Ga(C8H19N2)Cl2, gas", "static_energy_kJ_per_mol": {"rev-vdW-DF2": 117.6, "r²SCAN-D4": 109.5, "r²SCAN+rVV10": 120.4, "PBE0-D4": 110.1, "range": "10.9 kJ/mol, 10% of their mean size"}, "enthalpy_at_298_K_kJ_per_mol_guessed_as_2RT_less": {"rev-vdW-DF2": 112.7, "r²SCAN-D4": 104.5, "r²SCAN+rVV10": 115.5, "PBE0-D4": 105.2, "range": "11.0 kJ/mol, 10% of their mean size"}}], "parts_of_the_first_static_energy_kJ_per_mol": {"parting_the_rigid_molecules_in_rev-vdW-DF2": 122.4, "their_relaxing_in_the_gas_in_rev-vdW-DF2": -4.7, "the_D4_term_of_r²SCAN-D4": 55.8, "the_D4_term_of_PBE0-D4": 92.6}, "in_rev-vdW-DF2": {"mean_bonds_Å": {"relaxed_crystal": {"Ga–Cl": 2.212, "Ga–N": 1.955}, "gas": {"Ga–Cl": 2.186, "Ga–N": 1.984}}, "crystal": {"density_g_per_cm3": 1.515, "short_contacts_between_molecules_Å": {"Cl···H": 2.71, "C···H": 2.81, "H···H": 2.28}, "space_group": "P2_1", "hall_symbol": "P 2yb", "cell_Å_and_degrees": [7.127, 9.153, 9.983, 90.0, 107.09, 90.0], "fractional_sites": "Ga 0.1026 0.4163 0.1665; Cl 0.2228 0.2062 0.2642; Cl 0.2069 0.4406 0.9797; N 0.0862 0.5844 0.2679; N 0.8031 0.4027 0.0953; C 0.2175 0.7896 0.4281; C 0.4386 0.6056 0.3690; C 0.2342 0.5344 0.5246; C 0.8821 0.6126 0.2611; C 0.2400 0.6271 0.3966; C 0.7226 0.3624 0.9453; C 0.7318 0.2987 0.1839; C 0.7508 0.5571 0.1204; H 0.2093 0.8576 0.3355; H 0.3448 0.8256 0.5143; H 0.0838 0.8094 0.4595; H 0.4574 0.4910 0.3405; H 0.4505 0.6766 0.2827; H 0.5602 0.6315 0.4632; H 0.0940 0.5487 0.5490; H 0.3536 0.5667 0.6183; H 0.2525 0.4175 0.5045; H 0.8536 0.7314 0.2643; H 0.8380 0.5627 0.3490; H 0.7722 0.4425 0.8812; H 0.5607 0.3623 0.9159; H 0.7765 0.2534 0.9284; H 0.7787 0.1878 0.1669; H 0.5702 0.3036 0.1555; H 0.7947 0.3274 0.2948; H 0.5936 0.5621 0.1138; H 0.7759 0.6240 0.0355"}, "gas": {"Ga(C8H19N2)Cl2": {"search": "The learned potential OrbMol-v2 relaxed 16 shaken starts, with any groups turned, and no other isomer tried. DFT relaxed the shape that it has in the crystal's start, and the potential's lowest. They ended within 0.3 kJ/mol.", "ligand_atoms_at_bonding_distance": "Ga has 2 Cl and 2 N", "dipole_D": 6.04, "structure_Å": "Ga -0.002 -0.096 -0.564; Cl -1.365 -1.700 -1.168; Cl 1.340 0.424 -2.203; N 0.633 0.105 1.183; N -1.206 1.598 -0.266; C 2.118 -0.510 3.056; C 1.905 -1.949 1.028; C -0.001 -1.811 2.654; C -0.015 1.201 1.876; C 1.142 -1.024 1.983; C -1.316 2.498 -1.433; C -2.555 1.187 0.187; C -0.442 2.244 0.845; H 2.912 0.095 2.592; H 2.585 -1.357 3.582; H 1.608 0.103 3.815; H 1.234 -2.363 0.255; H 2.720 -1.403 0.530; H 2.334 -2.803 1.575; H -0.577 -1.172 3.342; H 0.394 -2.654 3.243; H -0.688 -2.212 1.892; H 0.678 1.710 2.574; H -0.894 0.895 2.490; H -0.311 2.763 -1.785; H -1.873 3.411 -1.158; H -1.847 1.977 -2.241; H -3.070 0.675 -0.635; H -3.132 2.076 0.499; H -2.473 0.489 1.029; H -1.054 3.044 1.300; H 0.455 2.692 0.390"}}}, "run_times": ["r²SCAN single point on a molecule, to choose its spin, in VASP (32 atoms): 56 s on 16 vCPUs (AMD EPYC).", "rev-vdW-DF2 relaxation of a crystal and its cell in VASP (64 atoms): 251 s on 16 vCPUs (AMD EPYC).", "single points on a crystal, up to r²SCAN+rVV10, in VASP (64 atoms): 162 s on 16 vCPUs (AMD EPYC).", "single points on a crystal, up to PBE0, in VASP (64 atoms): 495 s on 16 vCPUs (Intel Xeon).", "rev-vdW-DF2 single point on a molecule in its crystal's shape, in VASP (32 atoms): 90 s on 16 vCPUs (AMD EPYC).", "a search of a molecule's shapes, with the learned potential OrbMol-v2 (32 atoms): 28 s on 8 vCPUs (Intel Xeon).", "rev-vdW-DF2 relaxation of a molecule in VASP, 2 runs (32 atoms): 303 to 359 s each on 16 vCPUs (AMD EPYC).", "single points on a molecule, up to r²SCAN+rVV10, in VASP (32 atoms): 218 s on 16 vCPUs (Intel Xeon).", "single points on a molecule, up to PBE0, in VASP (32 atoms): 114 s on 16 vCPUs (AMD EPYC)."]}